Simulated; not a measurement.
{"formula": "C4H8Br2CdN8", "space_group": "P2_1/c", "property": "spin–orbit splittings at the band edges", "method": {"name": "r²SCAN with spin–orbit coupling", "program": "dft", "known_error": "In our tests on 11 semiconductors with no atom heavier than tellurium, r²SCAN's split-off energies were typically 5% under the measured ones (in Carrier and Wei, arXiv:cond-mat/0403409), while its gaps are usually too narrow, and its spin splittings have had only one test against measurement (Sakano et al., arXiv:1205.3005)."}, "notes": ["The bands, and so the gap, were made self-consistent with spin–orbit coupling, with no atom moved.", "The crystal has an inversion, which with time reversal keeps every level twofold, so no band's spins are split.", "The remaining notes are on the crystal's structure and ground state.", "The gap in r²SCAN+rVV10 is typically 20 to 30% too narrow, by our tests."], "structure": {"cell": {"a": 3.895, "b": 8.33, "c": 17.27, "beta": 101.29}, "sites": [["Cd", "2a", 0, 0, 0], ["C", "4e", -0.0059, 0.0131, 0.8103], ["C", "4e", 0.2049, 0.011, 0.6943], ["N", "4e", 0.0525, 0.5602, 0.2489], ["N", "4e", 0.0866, 0.5646, 0.6324], ["N", "4e", 0.2523, 0.5784, 0.1337], ["N", "4e", 0.3114, 0.1631, 0.7001], ["H", "4e", 0.1905, 0.697, 0.1318], ["H", "4e", 0.2178, 0.2379, 0.7376], ["H", "4e", 0.3591, 0.5318, 0.0899], ["H", "4e", 0.3971, 0.2142, 0.6539], ["Br", "4e", 0.4768, 0.7339, 0.4746]], "relaxed_in": "r²SCAN+rVV10", "starting_structure": "a calculated one from the Materials Project"}, "values": {"r²SCAN_gap_without_the_coupling_eV": 4.06, "r²SCAN_gap_with_the_coupling_eV": 4.03, "valence_top_at": "Γ", "conduction_bottom_at": "Γ", "valence_spin_splitting_meV": 0, "valence_spin_splitting_coefficient_α_eV_Å": 0, "conduction_spin_splitting_meV": 0, "conduction_spin_splitting_coefficient_α_eV_Å": 0}, "ground_state": {"method": "r²SCAN+rVV10", "program": "dft", "energy_above_hull_meV_per_atom": 95, "magnetic_order": "none"}, "notes_on_the_results": {"notes": ["Without the coupling, neither edge is a threefold level that lies clear of the other bands, so no split-off energy is given."]}, "run_times": {"this_property": ["r²SCAN single point (46 atoms, 16 k-points): 16 s on 4 vCPUs (AMD EPYC).", "r²SCAN single point (46 atoms, 80 k-points): 18 s on 16 vCPUs (AMD EPYC).", "r²SCAN single point with band energies, 2 runs (46 atoms, 16 k-points): 10 s (bands at 5 k-points) and 17 s (bands at 36 k-points) on 16 vCPUs (AMD EPYC).", "r²SCAN+SOC single point with band energies (46 atoms, 16 k-points, with a search for the band edges over many further k-points): 23 s on 16 vCPUs (AMD EPYC).", "Together these used 19 vCPU-minutes."]}}